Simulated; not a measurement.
{"formula": "Ca2Pb", "space_group": "Pnma", "property": "self-trapping of a carrier as a small polaron", "of": {"carrier": "electron"}, "method": {"name": "r²SCAN supercell at one k-point, searched from several distortions in PBEsol, with the carrier's self-interaction avoided by taking its energy from an orbital of the distorted, neutral cell and its forces from a run with a twentieth of it", "program": "VASP 6.6.1, with our DFT code for the permittivities", "known_error": "In 34 cases in oxides and halides, of which only three were free holes, it agreed with measurement on whether a carrier traps itself."}, "notes": ["A starting distortion around a single atom was calculated for Ca, and for no other element.", "The values leave out spin–orbit coupling.", "The remaining notes are on the crystal's structure and ground state.", "The ground state's two gaps alone don't show whether spin–orbit coupling has inverted the bands.", "Without spin–orbit coupling, the gap in r²SCAN of a compound of Pb, Bi or Po can be far wider than the real one, as it is in PbTe and Bi₂Te₃.", "With spin–orbit coupling a gap in r²SCAN is usually too narrow, unless the bands are inverted, so it needn't be nearer the real one than the gap without."], "values": {"trapping_energy_eV": 0.0}, "structure": {"cell": {"a": 7.991, "b": 5.111, "c": 9.581}, "sites": [["Ca", "4c", 0.021, 0.25, 0.184], ["Ca", "4c", 0.1575, 0.25, 0.5717], ["Pb", "4c", 0.2507, 0.25, 0.8928]], "relaxed_in": "r²SCAN", "starting_structure": "a calculated one from the Materials Project"}, "ground_state": {"method": "r²SCAN", "program": "our DFT code", "energy_above_hull_meV_per_atom": 0, "magnetic_order": "none"}, "notes_on_the_results": {"notes": ["The supercell has 48 atoms, and its images lie 12.5 Å apart. In that cell, at one mean-value k-point, away from Γ, VASP relaxed two starting distortions with PBEsol, in which none bound the electron, and then the likeliest of them with r²SCAN. In r²SCAN, at that k-point, the undistorted cell's lowest empty orbital is 89% on Ca and 11% on Pb, counting only what lies within spheres about the atoms, which would miss much of it if it is s-like.", "No self-trapped electron was found. From the likeliest starting structure it spread too far to count as localised in both functionals, even when the forces that it exerts on the atoms were artificially increased. So the trapping energy is given as 0. A large polaron, wider than the cell, isn't ruled out."]}, "run_times": {"this_property": ["Our DFT code, r²SCAN single point (12 atoms, 24 k-points): 11 s on 4 vCPUs (AMD EPYC).", "Our DFT code, r²SCAN DFPT permittivity and Born charges with their ground state (12 atoms, 45 k-points): 4.2 min on 16 vCPUs (AMD EPYC).", "Our DFT code, r²SCAN DFPT Γ-point phonons with their ground state (12 atoms, 45 k-points): 14 min on 16 vCPUs (AMD EPYC)."]}}